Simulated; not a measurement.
{"formula": "C4H9NO", "space_group": "P2_1/c", "property": "orbital make-up of the electronic states", "method": {"name": "r²SCAN+rVV10, with Löwdin's projections of the states", "program": "our DFT code", "known_error": "In our tests on 61 crystals, our DFT code and VASP agreed within 0.05 eV on a centre and 1 point on a share nine times in ten, but another choice of orbitals often changes a share by 10 to 60% of itself, and typically moves a centre by 0.1 eV, or by 0.3 for an early metal's d and 0.7 for a metal's p."}, "notes": ["Our DFT code projects the states on free atoms' orbitals, made orthogonal by Löwdin's method, and our own script averages over energy, so counts and shares are approximate.", "A shell's centre is the mean energy of the middle 80% of its filled states, over all its element's atoms, and its marks are the means around their 10% and 90% points. Its count includes its share of the bonds, so a formally empty shell has one too.", "What a shell has below the lowest energy that is counted, as in the 2s bands of N, O and F, is left out, so its count can be short.", "Energies are from the valence-band top, and states are counted down to −12 eV. A shell may have gaps between its marks, so its centre is a mean and needn't be a level. Weight in a distant band can pull a mark far out, and the centre too.", "The shares of the highest filled and the lowest empty state are means over any states that are degenerate with them. Those within 0.3 eV can differ, since a flatter band nearby can outweigh that state.", "The rest of the states lies in shells that aren't named, such as most elements' outer s, or in no orbital, as between the atoms.", "The remaining notes are on the crystal's structure and ground state.", "In a crystal of molecules, the gap in r²SCAN+rVV10 was typically 35 to 45% narrower than by G₀W₀ in our tests."], "values": {"filled_shells": {"C 2p": {"electrons_per_atom": 2.8, "centre_eV": -3.94, "lower_mark_eV": -7.2, "upper_mark_eV": -1.9}, "H 1s": {"electrons_per_atom": 0.7, "centre_eV": -4.51, "lower_mark_eV": -9.0, "upper_mark_eV": -1.8}, "O 2p": {"electrons_per_atom": 4.7, "centre_eV": -2.37, "lower_mark_eV": -6.4, "upper_mark_eV": -0.1}, "N 2p": {"electrons_per_atom": 4.1, "centre_eV": -4.65, "lower_mark_eV": -8.8, "upper_mark_eV": -0.4}}, "shares_within_0.3_eV_of_the_valence_band_top_percent": {"O 2p": 71, "C 2p": 13, "N 2p": 11, "H 1s": 2, "the rest": 3}, "shares_within_0.3_eV_of_the_conduction_band_bottom_percent": {"C 2p": 47, "O 2p": 15, "N 2p": 13, "H 1s": 12, "the rest": 13}, "shares_of_the_highest_filled_state_percent": {"O 2p": 72, "C 2p": 15, "N 2p": 8, "H 1s": 2, "the rest": 3}, "shares_of_the_lowest_empty_state_percent": {"C 2p": 45, "H 1s": 14, "O 2p": 12, "N 2p": 12, "the rest": 17}}, "structure": {"cell": {"a": 9.258, "b": 5.886, "c": 9.644, "beta": 115.22}, "sites": [["C", "4e", 0.0937, 0.1886, 0.3952], ["C", "4e", 0.2199, 0.1415, 0.9011], ["C", "4e", 0.2227, 0.5677, 0.4953], ["C", "4e", 0.3415, 0.7454, 0.498], ["H", "4e", -0.0263, 0.2383, 0.8424], ["H", "4e", 0.0948, 0.0387, 0.3292], ["H", "4e", 0.1153, 0.1318, 0.5104], ["H", "4e", 0.1049, 0.6497, 0.4454], ["H", "4e", 0.1983, 0.0882, 0.7852], ["H", "4e", 0.2452, 0.5207, 0.6126], ["H", "4e", 0.3375, 0.2218, 0.9504], ["H", "4e", 0.3917, 0.6641, 0.2191], ["H", "4e", 0.4921, 0.5103, 0.1284], ["O", "4e", 0.3662, 0.7176, 0.8826], ["N", "4e", 0.4156, 0.6364, 0.1268]], "relaxed_in": "r²SCAN+rVV10", "starting_structure": "a measured one from the Crystallography Open Database"}, "ground_state": {"method": "r²SCAN+rVV10", "program": "our DFT code", "energy_above_hull_meV_per_atom": 53, "magnetic_order": "none"}, "notes_on_the_results": {"notes": ["The remaining notes are on the crystal's structure and ground state.", "Its volume ends 9% smaller than in the measured structure from which it began. The calculation leaves out thermal and zero-point expansion."]}, "run_times": {"this_property": ["Our DFT code, r²SCAN+rVV10 single point with density of states (60 atoms, 45 k-points, 490-point k-mesh for the density of states): 67 s on 16 vCPUs (AMD EPYC)."]}}